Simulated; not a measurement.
{"formula": "Na2SrGeS4", "space_group": "R3c", "property": "relaxed structure and ground state", "method": {"name": "PBEsol", "program": "VASP 6.6.1", "in_general": "The crystal is relaxed with density functional theory in VASP, a plane-wave PAW code, using PBEsol, a GGA functional, with spin. DFT starts from a learned potential's guess (PET-MAD or PET-OMat) where that lies near the starting structure, and from the starting structure too where the guess goes far. A few collinear magnetic orders are tried wherever a moment survives, and the relaxation keeps the starting symmetry unless such an order lowers it. All this is at 0 K, for perfectly ordered crystals, without zero-point energy, spin–orbit coupling, a Hubbard U or long-range dispersion forces. VASP gives the energies, forces and stresses, and our own optimiser moves the atoms and the cell, with the stress corrected for the finite cutoff."}, "values": {"volume_Å3_per_atom": 22.9, "density_g_per_cm3": 3.03, "formation_energy_eV_per_atom": -1.202, "band_gap_eV": 2.6, "least_direct_gap_eV": 2.6, "magnetic_order": "none"}, "structure": {"cell": {"a": 23.487, "c": 6.903}, "sites": [["Na", "18b", 0.0066, 0.4647, 0], ["Na", "18b", 0.0684, 0.3578, 0.8107], ["Sr", "18b", 0.1446, 0.0098, 0.2714], ["Ge", "18b", -0.0008, 0.1893, 0.7744], ["S", "18b", 0.0018, 0.253, 0.529], ["S", "18b", 0.0077, 0.1041, 0.6764], ["S", "18b", 0.0742, 0.2518, 0.9912], ["S", "18b", 0.1876, 0.4269, 0.61]], "relaxed_in": "PBEsol", "starting_structure": "a measured one from the Crystallography Open Database", "before_relaxation": {"space_group": "R3c", "cell": {"a": 23.543, "c": 6.946}, "sites": [["Na", "18b", 0.0043, 0.465, 0], ["Na", "18b", 0.0636, 0.3544, 0.8247], ["Sr", "18b", 0.1475, 0.0087, 0.2852], ["Ge", "18b", 0.0008, 0.1892, 0.7867], ["S", "18b", 0.0023, 0.2504, 0.5418], ["S", "18b", 0.0067, 0.1022, 0.6912], ["S", "18b", 0.0779, 0.2486, 0.9951], ["S", "18b", 0.1849, 0.4273, 0.6203]]}}, "measured": ["Measured at an unlisted temperature: a = 23.543 Å and c = 6.946 Å (Wu et al., Chemical Science, 2019; COD 1550650). The relaxed volume is 1.1% smaller. In the measured cell, the relaxed fractional coordinates put every atom within 0.15 Å of its measured place. One Na atom's 2 nearest Na in the measured crystal lie at a mean of 3.26 Å, and in the relaxed one the same atoms lie at a mean of 3.36 Å. Either the calculation or the measurement may be at fault, since published coordinates are often much less sure than the cell."], "notes_on_the_results": {"notes": ["Relaxed Na₂SrGeS₄: space group R3c, 48 atoms in the primitive cell, 22.90 Å³ per atom, 3.03 g/cm³", "Neighbours: Na1 has 6 S at 2.81 to 2.97 Å [NaS₆ octahedron, angles 77 to 101°]. Na2 has 6 S at 2.80 to 3.29 Å. Sr has 7 S at 2.97 to 3.19 Å. Ge has 4 S at 2.21 to 2.24 Å [GeS₄ tetrahedron, angles 103 to 114°]. S1 has 1 Ge at 2.24 Å, 5 Na (4 at 2.86 to 2.93 and 1 at 3.29 Å) and 1 Sr at 3.19 Å. S2 has 1 Ge at 2.21 Å and 3 Sr (1 at 2.97, 1 at 2.99 and 1 at 3.02 Å). S3 has 1 Ge at 2.22 Å, 4 Na (2 at 2.83, 1 at 2.85 and 1 at 3.12 Å) and 1 Sr at 3.13 Å. S4 has 1 Ge at 2.23 Å, 3 Na (1 at 2.80, 1 at 2.81 and 1 at 2.97 Å) and 2 Sr at 3.08 and 3.10 Å. The shortest Na–Na distance is 3.36 Å, Na–Ge 3.40 Å, Sr–Ge 3.63 Å and Na–Sr 3.64 Å.", "DFT ends in this structure both from the starting structure and from a learned potential's guess.", "Formation energy: −1.202 eV per atom, from bcc Na (space group Im-3m), fcc Sr (space group Fm-3m), Ge (space group Fd-3m) and orthorhombic S₈ (space group Fddd).", "Magnetism: no moments survive from a start with parallel spins.", "Band gap (PBEsol): 2.60 eV, direct, at Γ."]}, "run_times": {"this_calculation": ["The learned potential PET-MAD, first guess at the structure, which DFT may not use (48 atoms): 16 s on 4 vCPUs (Intel Xeon).", "VASP, PBEsol single point, 3 runs (48 atoms): from 2.6 min (5 k-points, spin-polarised, light settings) to 5.6 min (20 k-points) on 32 vCPUs, summing to 12 min.", "The learned potential PET-OMat, finite-difference Hessian to precondition DFT's relaxation, 2 runs (48 atoms): 15 to 17 s each on 4 vCPUs (Intel Xeon).", "VASP, PBEsol relaxation, 2 runs (48 atoms): 11 min (5 k-points, 4 steps) and 14 min (4 k-points, 6 steps) on 32 vCPUs.", "VASP, PBEsol single point with band energies (48 atoms, 8 k-points, bands at 29 k-points): 13 min on 32 vCPUs (AMD EPYC).", "Together these used 27 vCPU-hours."]}}